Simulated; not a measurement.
{"formula": "SrCaBiSbO6", "space_group": "P222", "property": "orbital make-up of the electronic states", "method": {"name": "r²SCAN, with Löwdin's projections of the states", "program": "our DFT code", "known_error": "In our tests on 61 crystals, our DFT code and VASP agreed within 0.05 eV on a centre and 1 point on a share nine times in ten, but another choice of orbitals often changes a share by 10 to 60% of itself, and typically moves a centre by 0.1 eV, or by 0.3 for an early metal's d and 0.7 for a metal's p."}, "notes": ["Our DFT code projects the states on free atoms' orbitals, made orthogonal by Löwdin's method, and our own script averages over energy, so counts and shares are approximate.", "A shell's centre is the mean energy of the middle 80% of its filled states, over all its element's atoms, and its marks are the means around their 10% and 90% points. Its count includes its share of the bonds, so a formally empty shell has one too.", "What a shell has below the lowest energy that is counted, as in the 2s bands of N, O and F, is left out, so its count can be short.", "Energies are from the valence-band top, and states are counted down to −12 eV, or −17 for Bi 6s and Sb 5s. A shell may have gaps between its marks, so its centre is a mean and needn't be a level. Weight in a distant band can pull a mark far out, and the centre too.", "The shares of the highest filled and the lowest empty state are means over any states that are degenerate with them. Those within 0.3 eV can differ, since a flatter band nearby can outweigh that state.", "The rest of the states lies in shells that aren't named, such as most elements' outer s, or in no orbital, as between the atoms. Most metals' empty p shells aren't projected on, so their neighbours' counts and shares take in part of that weight.", "The empty d shells of Sr and Ca are projected on for the shares, and not for the counts.", "The d shells of Sr and Ca are wide enough to take in part of the neighbours' states, so their weight in the filled states can be too high.", "These states are calculated without spin–orbit coupling, which would split Bi 6p and Sb 5p.", "The remaining notes are on the crystal's structure and ground state.", "With spin–orbit coupling a gap in r²SCAN is usually too narrow, so it needn't be nearer the real one than the gap without."], "caution": "The crystal's structure or ground state is in some doubt; see the notes after the results.", "structure": {"cell": {"a": 8.337, "b": 8.335, "c": 8.292}, "sites": [["Sr", "1a", 0, 0, 0], ["Sr", "1b", 0.5, 0, 0], ["Sr", "1d", 0, 0, 0.5], ["Sr", "1h", 0.5, 0.5, 0.5], ["Ca", "1c", 0, 0.5, 0], ["Ca", "1e", 0.5, 0.5, 0], ["Ca", "1f", 0.5, 0, 0.5], ["Ca", "1g", 0, 0.5, 0.5], ["Bi", "4u", 0.2501, 0.2544, 0.7489], ["Sb", "4u", 0.2487, 0.2557, 0.2508], ["O", "4u", 0.0174, 0.2273, 0.3042], ["O", "4u", 0.2224, 0.4846, 0.3172], ["O", "4u", 0.3098, 0.2023, 0.4783], ["O", "4u", 0.1927, 0.3051, 0.022], ["O", "4u", 0.2662, 0.0251, 0.1939], ["O", "4u", 0.4777, 0.2971, 0.1966]], "relaxed_in": "r²SCAN", "starting_structure": "a calculated one from the Materials Project"}, "values": {"filled_shells": {"Bi 6s": {"electrons_per_atom": 1.8, "centre_eV": -8.14, "lower_mark_eV": -10.8, "upper_mark_eV": -0.4}, "Bi 6p": {"electrons_per_atom": 1.3, "centre_eV": -4.56, "lower_mark_eV": -6.7, "upper_mark_eV": -2.8}, "Sb 5s": {"electrons_per_atom": 0.7, "centre_eV": -8.38, "lower_mark_eV": -10.4, "upper_mark_eV": -6.0}, "Sb 5p": {"electrons_per_atom": 1.1, "centre_eV": -5.09, "lower_mark_eV": -6.3, "upper_mark_eV": -3.3}, "O 2p": {"electrons_per_atom": 5.2, "centre_eV": -2.86, "lower_mark_eV": -5.8, "upper_mark_eV": -1.4}}, "shares_within_0.3_eV_of_the_valence_band_top_percent": {"O 2p": 73, "Bi 6s": 21, "Sb 5p": 1, "Ca 3d": 1, "the rest": 3}, "shares_within_0.3_eV_of_the_conduction_band_bottom_percent": {"Bi 6p": 34, "O 2p": 21, "Sb 5s": 21, "Ca 3d": 4, "Sr 4d": 2, "Sb 5p": 1, "the rest": 17}, "shares_of_the_highest_filled_state_percent": {"O 2p": 74, "Bi 6s": 22, "Sb 5s": 1, "the rest": 3}, "shares_of_the_lowest_empty_state_percent": {"Bi 6p": 35, "Sb 5s": 23, "O 2p": 19, "Ca 3d": 4, "the rest": 17}}, "ground_state": {"method": "r²SCAN", "program": "our DFT code", "energy_above_hull_meV_per_atom": 69, "magnetic_order": "none"}, "notes_on_the_results": {"notes": ["The remaining notes are on the crystal's structure and ground state.", "The crystal's relaxation moved far from the starting structure.", "Learned potentials relaxed some other structures of this formula and put them higher, and DFT didn't calculate them, so one may still be lower.", "The ground state's band edges weren't searched for again with spin–orbit coupling, so its gap with that may be too wide.", "Without spin–orbit coupling, a wide gap in r²SCAN of an oxide of Bi is typically within about 10% of the measured edge of absorption."]}, "run_times": {"this_property": ["Our DFT code, r²SCAN single point with density of states, 2 runs (40 atoms, 3×3×3 k-mesh, 7×7×7 k-mesh for the density of states): 1.9 to 2.2 min each on 16 vCPUs (AMD EPYC).", "Of these, the runs added for the analysis of the shells (methods run: r²SCAN) used 30 vCPU-minutes.", "Of these, the runs added for the analysis of the band edges (methods run: r²SCAN) used 35 vCPU-minutes.", "A calculation may also rest on runs that weren't added for it."]}}